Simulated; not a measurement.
{"material": "NiZn on 4H-SiC(000-1)", "family": "contacts to silicon carbide", "design": {"semiconductor": "4H-SiC", "face": "(000-1)", "contact": "NiZn"}, "name": "NiZn on 4H-SiC(000-1)", "semiconductor": "4H-SiC", "semiconductor_face": "(000-1)", "contact": "NiZn", "contact_structure": "relaxed from COD 1538139", "contact_space_group": "P4/mmm", "spin": "none, so any magnetic order is left out", "terminating_element": null, "segregated_element": null, "method": "Periodic cells of alternating semiconductor and contact, each with two interfaces and its own orientation of the contact, which takes the strain. The learned potential PET-MAD chose each cell's endings and arrangement. Our DFT code then relaxed all but the semiconductor's middle in r²SCAN (PAW, 480 eV). A barrier joins r²SCAN's Fermi level to the bulk's HSE06 band edges through the electrostatic potential in that middle, with spin–orbit coupling in the valence edge. It is the named face's, and the interface energy is the mean of that face's and the opposite one's. The interface energy is against the bulk semiconductor and the strained contact, whose strain energy is the learned potential's, at the chemical potentials given, which are in the middle of any range that is left free, and against the pure element for any added atoms. That with no reservoir has each cell at the potentials that favour it least, of those that the two crystals allow. A relaxation has settled once its forces are under 0.12 eV/Å and the next step promises under 0.03 eV, or once they are under 0.35 eV/Å and two steps have gained under 0.03 eV.", "check_against_measurements": {"summary": "This method failed its comparison with measurements on such contacts. Against 8 published barriers of cleanly laid or reacted contacts on bare 6H-SiC, it was 0.39 eV off (root mean square), and 0.18 eV too high on average. Seven more, on oxygen-covered 3C-SiC, were 0.71 eV too low. Over all 15, the difference between two contacts was 0.51 eV off, which is worse than the 0.41 eV of predicting none, and had the right sign in only 12 of 23 pairs that differ by 0.2 eV or more. Most compounds, and interface energies, are unchecked. The calculated gaps are 0.11 to 0.14 eV under the measured ones in Hara's thesis (Kyoto University). So these values are this method's, and aren't known to be a real contact's.", "properties": {}}, "notes": ["on this polar face the barrier is rough, as the potential's slope in the semiconductor's middle is followed in a straight line to the face", "every interface is clean and at 0 K; the search lets the outer 3 to 4 Å of each crystal mix, which for a reactive metal can take up most or all of the contact, as that may be only 11 Å thick", "the search is short and can miss the lowest arrangement, and the barriers have no image lowering or band bending", "the k-mesh is shifted to leave out the zone's centre, so states at a band's very edge aren't sampled; a negative barrier means that the Fermi level lies in the band, and its size is rough", "VASP supplied the band edges' small steps from the k-mesh to the true extrema, and the spin–orbit shift", "the search could add or remove outer atoms, so the element that meets the contact needn't be the one that usually ends this face"], "electron_barrier_eV": 1.08, "hole_barrier_eV": 2.05, "hse06_band_gap_eV": 3.14, "interface_energy_J_per_m2": 1.32, "interface_energy_with_no_reservoir_J_per_m2": 1.87, "values_are": "means over the cells", "cells_without_a_result": 0, "barrier_standard_error_eV": 0.14, "barrier_standard_error_is": "from the 0.27 eV by which such a contact's cells usually scatter", "chemical_potentials_against_the_elements_eV": {"Si": -0.36, "C": -0.36, "Ni": -0.25, "Zn": -0.25}, "cells": [{"contact_face": "(001)", "contact_strains_percent": [0.1, -1.0], "area_angstrom2": 57.4, "formula": "C56Ni35Si63Zn32", "electron_barrier_eV": 1.06, "hole_barrier_eV": 2.08, "interface_energy_J_per_m2": 1.3, "rough_electron_barrier_at_the_opposite_face_eV": 1.16, "k_mesh": [6, 4, 1], "largest_force_eV_per_angstrom": 0.047, "relaxation_settled": true, "thickest_mixed_layer_angstrom": 0.0, "contact_atoms": 67, "contact_atoms_over_3.6_angstrom_from_the_semiconductors": 41, "structure_from_the_learned_potential": {"lattice_angstrom": [[4.614, 2.664, 0.0], [-7.689, 7.991, 0.0], [0.593, -1.667, 35.597]], "species": ["Ni", "Ni", "Ni", "Ni", "Ni", "Ni", "Ni", "Ni", "Zn", "Zn", "Zn", "Zn", "Zn", "Zn", "Zn", "Zn", "Ni", "Ni", "Ni", "Si", "Si", "Si", "Si", "Si", "Si", "Si", "C", "C", "C", "C", "C", "C", "C", "Si", "Si", "Si", "Si", "Si", "Si", "Si", "C", "C", "C", "C", "C", "C", "C", "Si", "Si", "Si", "Si", "Si", "Si", "Si", "C", "C", "C", "C", "C", "C", "C", "Si", "Si", "Si", "Si", "Si", "Si", "Si", "C", "C", "C", "C", "C", "C", "C", "Si", "Si", "Si", "Si", "Si", "Si", "Si", "C", "C", "C", "C", "C", "C", "C", "Si", "Si", "Si", "Si", "Si", "Si", "Si", "C", "C", "C", "C", "C", "C", "C", "Si", "Si", "Si", "Si", "Si", "Si", "Si", "C", "C", "C", "C", "C", "C", "C", "Si", "Si", "Si", "Si", "Si", "Si", "Si", "C", "C", "C", "C", "C", "C", "C", "Si", "Si", "Si", "Si", "Si", "Si", "Si", "Ni", "Ni", "Ni", "Ni", "Ni", "Ni", "Ni", "Ni", "Zn", "Zn", "Zn", "Zn", "Zn", "Zn", "Zn", "Zn", "Ni", "Ni", "Ni", "Ni", "Ni", "Ni", "Ni", "Ni", "Zn", "Zn", "Zn", "Zn", "Zn", "Zn", "Zn", "Zn", "Ni", "Ni", "Ni", "Ni", "Ni", "Ni", "Ni", "Ni", "Zn", "Zn", "Zn", "Zn", "Zn", "Zn", "Zn", "Zn"], "cartesian_positions_angstrom": [[-4.338, 5.509, -14.853], [-2.019, 6.821, -14.853], [-5.677, 7.819, -14.834], [-0.684, 4.498, -14.828], [0.68, 2.166, -14.797], [-3.342, 9.14, -14.78], [2.987, 3.496, -14.765], [-2.984, 3.195, -14.772], [0.27, 0.337, -13.224], [-0.256, 6.332, -13.233], [-1.111, 2.731, -13.225], [-3.878, 7.276, -13.232], [-1.446, 8.593, -13.206], [-2.516, 5.117, -13.204], [2.473, 1.624, -13.19], [1.106, 3.993, -13.191], [-3.016, 3.304, -11.794], [-3.262, 9.058, -11.791], [3.028, 3.524, -11.764], [-3.066, 5.297, -10.483], [-1.565, 8.021, -10.482], [-0.007, 5.324, -10.406], [-4.623, 7.992, -10.403], [1.543, 2.67, -10.365], [-1.49, 2.66, -10.302], [0.018, 0.047, -10.3], [-1.553, 6.228, -9.855], [-4.614, 6.201, -9.854], [0.018, 3.564, -9.758], [-6.136, 8.895, -9.757], [-3.073, 3.554, -9.731], [-3.076, 8.886, -9.728], [3.082, 3.559, -9.67], [-1.547, 6.22, -7.92], [-4.616, 6.209, -7.92], [0.008, 3.561, -7.852], [-6.142, 8.885, -7.852], [-3.078, 3.552, -7.862], [-3.079, 8.88, -7.86], [3.075, 3.553, -7.81], [-0.011, 7.104, -7.282], [-3.082, 7.096, -7.281], [-1.538, 4.451, -7.268], [-6.144, 7.1, -7.268], [0.008, 1.783, -7.239], [1.537, 4.447, -7.23], [-4.61, 9.765, -7.23], [0.004, 1.78, -5.34], [-6.146, 7.101, -5.357], [-4.611, 9.765, -5.337], [-0.006, 7.107, -5.367], [-3.077, 7.099, -5.366], [1.536, 4.446, -5.337], [-1.539, 4.448, -5.358], [1.538, 0.886, -4.721], [-4.612, 6.215, -4.73], [-3.071, 8.875, -4.728], [-3.078, 3.56, -4.729], [-1.539, 6.219, -4.731], [3.076, 3.554, -4.719], [-0.003, 3.556, -4.722], [1.538, 0.888, -2.832], [-4.614, 6.215, -2.832], [-3.076, 8.879, -2.832], [-3.076, 3.552, -2.832], [-1.538, 6.215, -2.832], [3.076, 3.552, -2.832], [0.0, 3.552, -2.832], [-4.614, 7.991, -2.209], [-3.076, 5.327, -2.209], [-1.538, 7.991, -2.209], [-1.538, 2.664, -2.209], [0.0, 5.327, -2.209], [0.0, 0.0, -2.209], [1.538, 2.664, -2.209], [-4.614, 7.991, -0.315], [-3.076, 5.327, -0.315], [-1.538, 7.991, -0.315], [-1.538, 2.664, -0.315], [0.0, 5.327, -0.315], [0.0, 0.0, -0.315], [1.538, 2.664, -0.315], [1.538, 0.888, 0.315], [-4.614, 6.215, 0.315], [-3.076, 8.879, 0.315], [-3.076, 3.552, 0.315], [-1.538, 6.215, 0.315], [3.076, 3.552, 0.315], [0.0, 3.552, 0.315], [1.538, 0.888, 2.203], [-4.614, 6.215, 2.203], [-3.076, 8.879, 2.203], [-3.076, 3.552, 2.203], [-1.538, 6.215, 2.203], [3.076, 3.552, 2.203], [0.0, 3.552, 2.203], [0.0, 1.776, 2.826], [-6.152, 7.103, 2.826], [-4.614, 9.767, 2.826], [0.0, 7.103, 2.826], [-3.076, 7.103, 2.826], [1.538, 4.44, 2.826], [-1.538, 4.44, 2.826], [0.002, 1.767, 4.707], [-6.157, 7.099, 4.719], [-4.607, 9.766, 4.736], [-0.006, 7.108, 4.706], [-3.073, 7.109, 4.736], [1.534, 4.445, 4.708], [-1.535, 4.434, 4.708], [1.538, 0.877, 5.347], [-4.622, 6.219, 5.347], [-3.066, 8.884, 5.422], [-3.086, 3.565, 5.333], [-1.528, 6.202, 5.354], [3.07, 3.566, 5.353], [0.007, 3.535, 5.333], [-3.102, 3.581, 7.205], [-4.626, 6.216, 7.221], [0.014, 3.511, 7.205], [-6.154, 8.864, 7.221], [3.048, 3.594, 7.234], [-1.513, 6.167, 7.235], [-3.06, 8.885, 7.356], [-3.1, 5.371, 7.848], [1.566, 2.617, 7.848], [-1.578, 2.748, 7.844], [0.056, 5.247, 7.844], [-4.627, 7.98, 7.889], [-0.035, 0.082, 7.913], [-1.481, 7.916, 7.913], [-1.811, 3.193, 9.706], [0.323, 4.821, 9.707], [-3.242, 5.652, 9.728], [1.738, 2.354, 9.729], [-0.31, 0.598, 9.758], [-1.172, 7.415, 9.76], [-4.63, 7.979, 9.783], [2.254, 4.123, 10.953], [-1.454, 5.215, 10.954], [0.838, 6.558, 10.96], [-0.052, 2.768, 10.96], [-4.152, 9.753, 11.126], [-2.855, 7.504, 11.129], [-5.061, 6.234, 11.165], [-6.356, 8.476, 11.165], [0.393, 4.672, 12.707], [-1.91, 3.333, 12.707], [-0.946, 6.979, 12.761], [-0.579, 1.016, 12.755], [-2.303, 9.32, 12.78], [-3.234, 5.631, 12.792], [1.724, 2.372, 12.785], [-4.596, 7.997, 12.872], [0.887, 6.47, 14.354], [-0.101, 2.852, 14.346], [-1.412, 5.142, 14.356], [2.215, 4.189, 14.347], [-5.079, 6.134, 14.361], [-6.452, 8.511, 14.35], [-2.753, 7.476, 14.368], [-4.126, 9.855, 14.359], [-1.907, 3.329, 15.982], [-3.25, 5.649, 15.967], [-4.609, 7.999, 15.946], [1.733, 2.343, 15.959], [0.4, 4.657, 15.981], [-0.939, 6.981, 15.976], [-2.295, 9.336, 15.957], [-0.568, 1.016, 15.969], [-1.426, 5.156, 17.583], [-2.785, 7.505, 17.546], [-4.125, 9.824, 17.557], [2.23, 4.148, 17.574], [0.88, 6.492, 17.584], [-5.085, 6.176, 17.565], [-6.423, 8.498, 17.581], [-0.073, 2.819, 17.591], [-1.91, 3.315, 19.167], [-3.257, 5.682, 19.158], [-4.586, 8.003, 19.191], [1.762, 2.335, 19.203], [0.412, 4.655, 19.17], [-0.965, 7.005, 19.154], [-2.307, 9.324, 19.181], [-0.567, 0.984, 19.194]]}, "structure_relaxed_in_r2scan": {"lattice_angstrom": [[4.614, 2.664, 0.0], [-7.689, 7.991, 0.0], [0.601, -1.664, 35.661]], "species": ["Ni", "Ni", "Ni", "Ni", "Ni", "Ni", "Ni", "Ni", "Zn", "Zn", "Zn", "Zn", "Zn", "Zn", "Zn", "Zn", "Ni", "Ni", "Ni", "Si", "Si", "Si", "Si", "Si", "Si", "Si", "C", "C", "C", "C", "C", "C", "C", "Si", "Si", "Si", "Si", "Si", "Si", "Si", "C", "C", "C", "C", "C", "C", "C", "Si", "Si", "Si", "Si", "Si", "Si", "Si", "C", "C", "C", "C", "C", "C", "C", "Si", "Si", "Si", "Si", "Si", "Si", "Si", "C", "C", "C", "C", "C", "C", "C", "Si", "Si", "Si", "Si", "Si", "Si", "Si", "C", "C", "C", "C", "C", "C", "C", "Si", "Si", "Si", "Si", "Si", "Si", "Si", "C", "C", "C", "C", "C", "C", "C", "Si", "Si", "Si", "Si", "Si", "Si", "Si", "C", "C", "C", "C", "C", "C", "C", "Si", "Si", "Si", "Si", "Si", "Si", "Si", "C", "C", "C", "C", "C", "C", "C", "Si", "Si", "Si", "Si", "Si", "Si", "Si", "Ni", "Ni", "Ni", "Ni", "Ni", "Ni", "Ni", "Ni", "Zn", "Zn", "Zn", "Zn", "Zn", "Zn", "Zn", "Zn", "Ni", "Ni", "Ni", "Ni", "Ni", "Ni", "Ni", "Ni", "Zn", "Zn", "Zn", "Zn", "Zn", "Zn", "Zn", "Zn", "Ni", "Ni", "Ni", "Ni", "Ni", "Ni", "Ni", "Ni", "Zn", "Zn", "Zn", "Zn", "Zn", "Zn", "Zn", "Zn"], "cartesian_positions_angstrom": [[-4.346, 5.511, -14.868], [-2.022, 6.81, -14.867], [-5.695, 7.833, -14.832], [-0.685, 4.483, -14.833], [0.678, 2.168, -14.781], [-3.361, 9.165, -14.802], [2.984, 3.501, -14.775], [-2.976, 3.177, -14.803], [0.255, 0.322, -13.204], [-0.24, 6.307, -13.248], [-1.132, 2.729, -13.209], [-3.894, 7.304, -13.255], [-1.466, 8.562, -13.218], [-2.549, 5.116, -13.215], [2.48, 1.634, -13.169], [1.113, 4.003, -13.174], [-3.034, 3.339, -11.77], [-3.244, 9.022, -11.769], [3.019, 3.524, -11.756], [-3.064, 5.3, -10.482], [-1.556, 8.014, -10.485], [-0.012, 5.325, -10.398], [-4.623, 7.982, -10.396], [1.537, 2.663, -10.367], [-1.492, 2.661, -10.312], [0.019, 0.042, -10.314], [-1.553, 6.226, -9.837], [-4.612, 6.196, -9.838], [0.015, 3.561, -9.748], [-6.136, 8.887, -9.749], [-3.07, 3.552, -9.723], [-3.073, 8.883, -9.723], [3.083, 3.556, -9.676], [-1.545, 6.221, -7.916], [-4.613, 6.206, -7.916], [0.006, 3.558, -7.854], [-6.144, 8.881, -7.854], [-3.076, 3.55, -7.863], [-3.077, 8.88, -7.864], [3.075, 3.552, -7.822], [-0.007, 7.102, -7.268], [-3.08, 7.098, -7.269], [-1.538, 4.449, -7.257], [-6.144, 7.098, -7.257], [0.006, 1.78, -7.232], [1.538, 4.444, -7.227], [-4.61, 9.765, -7.228], [0.004, 1.778, -5.341], [-6.146, 7.1, -5.357], [-4.611, 9.765, -5.341], [-0.004, 7.105, -5.364], [-3.077, 7.099, -5.364], [1.537, 4.443, -5.341], [-1.538, 4.446, -5.357], [1.54, 0.885, -4.718], [-4.612, 6.214, -4.725], [-3.072, 8.876, -4.724], [-3.077, 3.557, -4.724], [-1.538, 6.218, -4.725], [3.077, 3.553, -4.716], [-0.002, 3.555, -4.717], [1.538, 0.888, -2.832], [-4.614, 6.215, -2.832], [-3.076, 8.879, -2.832], [-3.076, 3.552, -2.832], [-1.538, 6.215, -2.832], [3.076, 3.552, -2.832], [0.0, 3.552, -2.832], [-4.614, 7.991, -2.209], [-3.076, 5.327, -2.209], [-1.538, 7.991, -2.209], [-1.538, 2.664, -2.209], [0.0, 5.327, -2.209], [0.0, 0.0, -2.209], [1.538, 2.664, -2.209], [-4.614, 7.991, -0.315], [-3.076, 5.327, -0.315], [-1.538, 7.991, -0.315], [-1.538, 2.664, -0.315], [0.0, 5.327, -0.315], [0.0, 0.0, -0.315], [1.538, 2.664, -0.315], [1.538, 0.888, 0.315], [-4.614, 6.215, 0.315], [-3.076, 8.879, 0.315], [-3.076, 3.552, 0.315], [-1.538, 6.215, 0.315], [3.076, 3.552, 0.315], [0.0, 3.552, 0.315], [1.538, 0.888, 2.203], [-4.614, 6.215, 2.203], [-3.076, 8.879, 2.203], [-3.076, 3.552, 2.203], [-1.538, 6.215, 2.203], [3.076, 3.552, 2.203], [0.0, 3.552, 2.203], [0.0, 1.776, 2.826], [-6.152, 7.103, 2.826], [-4.614, 9.767, 2.826], [0.0, 7.103, 2.826], [-3.076, 7.103, 2.826], [1.538, 4.44, 2.826], [-1.538, 4.44, 2.826], [0.0, 1.768, 4.708], [-6.158, 7.099, 4.72], [-4.61, 9.766, 4.74], [-0.007, 7.107, 4.708], [-3.074, 7.107, 4.739], [1.531, 4.443, 4.71], [-1.538, 4.431, 4.71], [1.535, 0.876, 5.342], [-4.625, 6.218, 5.341], [-3.067, 8.884, 5.418], [-3.09, 3.564, 5.328], [-1.528, 6.199, 5.349], [3.067, 3.568, 5.35], [0.004, 3.533, 5.328], [-3.102, 3.579, 7.204], [-4.626, 6.215, 7.219], [0.011, 3.515, 7.204], [-6.158, 8.868, 7.222], [3.045, 3.597, 7.235], [-1.514, 6.166, 7.233], [-3.07, 8.884, 7.359], [-3.102, 5.373, 7.834], [1.564, 2.618, 7.837], [-1.58, 2.755, 7.844], [0.058, 5.246, 7.844], [-4.637, 7.977, 7.883], [-0.04, 0.085, 7.912], [-1.484, 7.915, 7.91], [-1.808, 3.197, 9.713], [0.326, 4.829, 9.712], [-3.243, 5.651, 9.71], [1.736, 2.354, 9.713], [-0.302, 0.594, 9.761], [-1.178, 7.434, 9.755], [-4.634, 7.978, 9.769], [2.295, 4.098, 10.932], [-1.458, 5.262, 10.933], [0.836, 6.576, 10.943], [-0.038, 2.771, 10.945], [-4.141, 9.736, 11.125], [-2.863, 7.518, 11.123], [-5.052, 6.248, 11.154], [-6.337, 8.476, 11.154], [0.402, 4.679, 12.713], [-1.901, 3.337, 12.712], [-0.933, 6.978, 12.784], [-0.569, 1.025, 12.778], [-2.289, 9.324, 12.808], [-3.224, 5.628, 12.814], [1.727, 2.38, 12.807], [-4.593, 7.994, 12.913], [0.901, 6.465, 14.398], [-0.104, 2.874, 14.387], [-1.4, 5.138, 14.399], [2.216, 4.204, 14.387], [-5.066, 6.123, 14.402], [-6.451, 8.523, 14.388], [-2.743, 7.472, 14.406], [-4.121, 9.864, 14.398], [-1.903, 3.334, 16.044], [-3.242, 5.651, 16.022], [-4.606, 7.995, 15.984], [1.735, 2.344, 15.998], [0.404, 4.662, 16.04], [-0.932, 6.982, 16.025], [-2.284, 9.339, 15.994], [-0.56, 1.025, 16.012], [-1.424, 5.168, 17.647], [-2.782, 7.519, 17.592], [-4.119, 9.826, 17.589], [2.238, 4.14, 17.619], [0.877, 6.498, 17.649], [-5.081, 6.178, 17.624], [-6.415, 8.5, 17.626], [-0.065, 2.82, 17.647], [-1.904, 3.312, 19.212], [-3.257, 5.694, 19.216], [-4.588, 8.011, 19.238], [1.769, 2.325, 19.251], [0.418, 4.651, 19.224], [-0.968, 7.015, 19.213], [-2.304, 9.338, 19.227], [-0.553, 0.978, 19.237]]}}, {"contact_face": "(001)", "contact_strains_percent": [-1.0, -4.7], "area_angstrom2": 41.0, "formula": "C40Ni30Si45Zn24", "electron_barrier_eV": 1.02, "hole_barrier_eV": 2.12, "interface_energy_J_per_m2": 1.31, "rough_electron_barrier_at_the_opposite_face_eV": 1.53, "k_mesh": [6, 4, 1], "largest_force_eV_per_angstrom": 0.101, "relaxation_settled": true, "thickest_mixed_layer_angstrom": 0.0, "contact_atoms": 54, "contact_atoms_over_3.6_angstrom_from_the_semiconductors": 34, "structure_from_the_learned_potential": {"lattice_angstrom": [[4.614, 2.664, 0.0], [-6.152, 5.327, 0.0], [2.101, 1.211, 36.771]], "species": ["Zn", "Zn", "Zn", "Zn", "Zn", "Zn", "Ni", "Ni", "Ni", "Ni", "Ni", "Ni", "Si", "Si", "Si", "Si", "Si", "C", "C", "C", "C", "C", "Si", "Si", "Si", "Si", "Si", "C", "C", "C", "C", "C", "Si", "Si", "Si", "Si", "Si", "C", "C", "C", "C", "C", "Si", "Si", "Si", "Si", "Si", "C", "C", "C", "C", "C", "Si", "Si", "Si", "Si", "Si", "C", "C", "C", "C", "C", "Si", "Si", "Si", "Si", "Si", "C", "C", "C", "C", "C", "Si", "Si", "Si", "Si", "Si", "C", "C", "C", "C", "C", "Si", "Si", "Si", "Si", "Si", "C", "C", "C", "C", "C", "Si", "Si", "Si", "Si", "Si", "Ni", "Ni", "Ni", "Ni", "Ni", "Ni", "Zn", "Zn", "Zn", "Zn", "Zn", "Zn", "Ni", "Ni", "Ni", "Ni", "Ni", "Ni", "Zn", "Zn", "Zn", "Zn", "Zn", "Zn", "Ni", "Ni", "Ni", "Ni", "Ni", "Ni", "Zn", "Zn", "Zn", "Zn", "Zn", "Zn", "Ni", "Ni", "Ni", "Ni", "Ni", "Ni"], "cartesian_positions_angstrom": [[-3.151, 5.875, -13.942], [0.442, 4.983, -13.942], [1.704, 2.755, -13.926], [-1.799, 3.688, -13.907], [-0.774, 7.248, -13.906], [-0.473, 1.499, -13.867], [3.543, 2.366, -12.369], [2.286, 4.539, -12.366], [-1.392, 5.515, -12.26], [-3.603, 4.02, -12.251], [-0.01, 3.348, -12.043], [1.363, 0.976, -12.041], [1.591, 2.696, -10.438], [-3.058, 5.345, -10.424], [0.019, 5.337, -10.424], [-1.549, 7.985, -10.382], [-1.551, 2.661, -10.382], [0.018, 3.557, -9.793], [1.55, 0.905, -9.792], [-3.072, 3.569, -9.756], [-1.523, 6.215, -9.753], [3.091, 3.563, -9.719], [0.006, 3.551, -7.887], [-4.612, 6.223, -7.886], [-3.079, 3.56, -7.865], [-1.535, 6.211, -7.863], [3.076, 3.554, -7.844], [-1.532, 4.435, -7.255], [-4.616, 4.449, -7.256], [0.006, 1.781, -7.257], [1.532, 4.444, -7.25], [-3.076, 7.099, -7.249], [0.003, 1.78, -5.355], [-4.615, 4.445, -5.355], [-3.077, 7.102, -5.351], [1.535, 4.443, -5.352], [-1.536, 4.439, -5.354], [1.537, 0.89, -4.72], [-3.077, 3.555, -4.724], [-1.537, 6.216, -4.724], [3.076, 3.554, -4.725], [0.0, 3.552, -4.72], [1.538, 0.888, -2.832], [-3.076, 3.552, -2.832], [-1.538, 6.215, -2.832], [3.076, 3.552, -2.832], [0.0, 3.552, -2.832], [-3.076, 5.327, -2.209], [-1.538, 2.664, -2.209], [0.0, 5.327, -2.209], [0.0, 0.0, -2.209], [1.538, 2.664, -2.209], [-3.076, 5.327, -0.315], [-1.538, 2.664, -0.315], [0.0, 5.327, -0.315], [0.0, 0.0, -0.315], [1.538, 2.664, -0.315], [1.538, 0.888, 0.315], [-3.076, 3.552, 0.315], [-1.538, 6.215, 0.315], [3.076, 3.552, 0.315], [0.0, 3.552, 0.315], [1.538, 0.888, 2.203], [-3.076, 3.552, 2.203], [-1.538, 6.215, 2.203], [3.076, 3.552, 2.203], [0.0, 3.552, 2.203], [0.0, 1.776, 2.826], [-4.614, 4.44, 2.826], [-3.076, 7.103, 2.826], [1.538, 4.44, 2.826], [-1.538, 4.44, 2.826], [-0.007, 1.772, 4.713], [-4.616, 4.441, 4.706], [-3.075, 7.109, 4.728], [1.544, 4.436, 4.728], [-1.537, 4.436, 4.706], [1.529, 0.89, 5.338], [-3.08, 3.56, 5.345], [-1.532, 6.206, 5.345], [3.085, 3.556, 5.412], [-0.002, 3.542, 5.339], [-0.004, 3.534, 7.208], [1.522, 0.89, 7.208], [-3.095, 3.574, 7.22], [-1.526, 6.184, 7.22], [3.09, 3.557, 7.337], [0.03, 5.277, 7.844], [-3.102, 5.375, 7.844], [1.524, 2.653, 7.868], [-1.567, 2.732, 7.9], [-1.49, 7.928, 7.901], [0.222, 4.979, 9.715], [-3.266, 5.693, 9.715], [-1.824, 3.217, 9.748], [-1.199, 7.458, 9.751], [1.52, 2.652, 9.759], [-3.838, 4.006, 11.002], [-1.526, 5.322, 11.003], [2.02, 4.399, 11.126], [3.282, 2.209, 11.13], [1.065, 0.935, 11.164], [-0.194, 3.115, 11.165], [-0.768, 1.331, 12.846], [-1.018, 7.099, 12.848], [-2.049, 3.558, 12.849], [0.254, 4.91, 12.875], [-3.31, 5.754, 12.876], [1.551, 2.67, 12.928], [-3.837, 3.997, 14.523], [1.029, 0.876, 14.511], [-0.261, 3.111, 14.511], [-1.529, 5.328, 14.523], [3.354, 2.217, 14.516], [2.063, 4.454, 14.516], [0.266, 4.884, 16.189], [-1.016, 7.103, 16.193], [-0.76, 1.334, 16.183], [-2.042, 3.555, 16.193], [-3.324, 5.774, 16.189], [1.547, 2.665, 16.176], [-3.835, 3.994, 17.856], [1.035, 0.889, 17.85], [-0.246, 3.106, 17.85], [-1.529, 5.328, 17.856], [3.341, 2.221, 17.856], [2.062, 4.437, 17.856], [0.263, 4.882, 19.521], [-1.013, 7.11, 19.525], [-0.75, 1.338, 19.524], [-2.035, 3.55, 19.525], [-3.325, 5.77, 19.521], [1.541, 2.66, 19.516], [-3.841, 4.007, 21.182], [1.042, 0.904, 21.219], [-0.227, 3.102, 21.218], [-1.519, 5.314, 21.181], [3.335, 2.215, 21.157], [2.054, 4.434, 21.158]]}, "structure_relaxed_in_r2scan": {"lattice_angstrom": [[4.614, 2.664, 0.0], [-6.152, 5.327, 0.0], [2.08, 1.209, 36.817]], "species": ["Zn", "Zn", "Zn", "Zn", "Zn", "Zn", "Ni", "Ni", "Ni", "Ni", "Ni", "Ni", "Si", "Si", "Si", "Si", "Si", "C", "C", "C", "C", "C", "Si", "Si", "Si", "Si", "Si", "C", "C", "C", "C", "C", "Si", "Si", "Si", "Si", "Si", "C", "C", "C", "C", "C", "Si", "Si", "Si", "Si", "Si", "C", "C", "C", "C", "C", "Si", "Si", "Si", "Si", "Si", "C", "C", "C", "C", "C", "Si", "Si", "Si", "Si", "Si", "C", "C", "C", "C", "C", "Si", "Si", "Si", "Si", "Si", "C", "C", "C", "C", "C", "Si", "Si", "Si", "Si", "Si", "C", "C", "C", "C", "C", "Si", "Si", "Si", "Si", "Si", "Ni", "Ni", "Ni", "Ni", "Ni", "Ni", "Zn", "Zn", "Zn", "Zn", "Zn", "Zn", "Ni", "Ni", "Ni", "Ni", "Ni", "Ni", "Zn", "Zn", "Zn", "Zn", "Zn", "Zn", "Ni", "Ni", "Ni", "Ni", "Ni", "Ni", "Zn", "Zn", "Zn", "Zn", "Zn", "Zn", "Ni", "Ni", "Ni", "Ni", "Ni", "Ni"], "cartesian_positions_angstrom": [[-3.131, 5.871, -13.953], [0.458, 4.992, -13.954], [1.715, 2.753, -13.945], [-1.776, 3.691, -13.917], [-0.752, 7.254, -13.918], [-0.45, 1.503, -13.879], [3.553, 2.368, -12.383], [2.303, 4.532, -12.379], [-1.36, 5.523, -12.261], [-3.573, 4.029, -12.247], [-0.003, 3.338, -12.045], [1.36, 0.98, -12.041], [1.599, 2.702, -10.45], [-3.054, 5.338, -10.431], [0.011, 5.347, -10.428], [-1.571, 7.984, -10.393], [-1.563, 2.645, -10.395], [0.011, 3.56, -9.797], [1.547, 0.9, -9.797], [-3.069, 3.561, -9.743], [-1.53, 6.223, -9.738], [3.088, 3.563, -9.694], [-0.001, 3.549, -7.896], [-4.618, 6.221, -7.896], [-3.084, 3.557, -7.866], [-1.541, 6.211, -7.863], [3.07, 3.552, -7.842], [-1.537, 4.434, -7.247], [-4.62, 4.448, -7.247], [0.003, 1.781, -7.248], [1.526, 4.442, -7.241], [-3.083, 7.097, -7.24], [0.002, 1.779, -5.356], [-4.616, 4.444, -5.355], [-3.08, 7.099, -5.352], [1.531, 4.44, -5.352], [-1.537, 4.437, -5.355], [1.535, 0.889, -4.714], [-3.078, 3.553, -4.719], [-1.539, 6.215, -4.719], [3.075, 3.552, -4.721], [-0.002, 3.551, -4.714], [1.538, 0.888, -2.832], [-3.076, 3.552, -2.832], [-1.538, 6.215, -2.832], [3.076, 3.552, -2.832], [0.0, 3.552, -2.832], [-3.076, 5.327, -2.209], [-1.538, 2.664, -2.209], [0.0, 5.327, -2.209], [0.0, 0.0, -2.209], [1.538, 2.664, -2.209], [-3.076, 5.327, -0.315], [-1.538, 2.664, -0.315], [0.0, 5.327, -0.315], [0.0, 0.0, -0.315], [1.538, 2.664, -0.315], [1.538, 0.888, 0.315], [-3.076, 3.552, 0.315], [-1.538, 6.215, 0.315], [3.076, 3.552, 0.315], [0.0, 3.552, 0.315], [1.538, 0.888, 2.203], [-3.076, 3.552, 2.203], [-1.538, 6.215, 2.203], [3.076, 3.552, 2.203], [0.0, 3.552, 2.203], [0.0, 1.776, 2.826], [-4.614, 4.44, 2.826], [-3.076, 7.103, 2.826], [1.538, 4.44, 2.826], [-1.538, 4.44, 2.826], [-0.007, 1.771, 4.714], [-4.618, 4.441, 4.708], [-3.076, 7.108, 4.731], [1.543, 4.436, 4.731], [-1.538, 4.435, 4.708], [1.527, 0.889, 5.33], [-3.082, 3.561, 5.337], [-1.532, 6.204, 5.337], [3.086, 3.556, 5.404], [-0.003, 3.54, 5.33], [-0.004, 3.538, 7.205], [1.525, 0.888, 7.205], [-3.094, 3.573, 7.216], [-1.527, 6.185, 7.216], [3.083, 3.554, 7.338], [0.032, 5.278, 7.827], [-3.101, 5.376, 7.827], [1.518, 2.65, 7.854], [-1.568, 2.734, 7.894], [-1.49, 7.926, 7.893], [0.226, 4.971, 9.696], [-3.267, 5.699, 9.696], [-1.82, 3.214, 9.744], [-1.201, 7.469, 9.743], [1.516, 2.649, 9.735], [-3.825, 4.001, 10.973], [-1.52, 5.339, 10.977], [2.022, 4.388, 11.118], [3.273, 2.224, 11.116], [1.078, 0.943, 11.148], [-0.178, 3.117, 11.148], [-0.762, 1.333, 12.863], [-1.013, 7.103, 12.857], [-2.045, 3.557, 12.858], [0.257, 4.914, 12.883], [-3.303, 5.753, 12.884], [1.555, 2.67, 12.956], [-3.833, 3.998, 14.561], [1.032, 0.873, 14.54], [-0.263, 3.118, 14.541], [-1.526, 5.331, 14.56], [3.362, 2.217, 14.554], [2.066, 4.46, 14.554], [0.269, 4.882, 16.231], [-1.011, 7.105, 16.237], [-0.756, 1.336, 16.22], [-2.041, 3.558, 16.237], [-3.325, 5.777, 16.232], [1.547, 2.664, 16.21], [-3.835, 3.994, 17.891], [1.033, 0.894, 17.888], [-0.243, 3.108, 17.888], [-1.528, 5.331, 17.891], [3.342, 2.227, 17.89], [2.064, 4.435, 17.889], [0.263, 4.883, 19.549], [-1.013, 7.113, 19.552], [-0.75, 1.339, 19.554], [-2.034, 3.55, 19.55], [-3.326, 5.77, 19.547], [1.54, 2.66, 19.547], [-3.843, 4.006, 21.212], [1.041, 0.904, 21.259], [-0.23, 3.106, 21.258], [-1.522, 5.318, 21.208], [3.336, 2.217, 21.184], [2.052, 4.436, 21.185]]}}, {"contact_face": "(100)", "contact_strains_percent": [-1.0, -3.8], "area_angstrom2": 32.8, "formula": "C32Ni18Si36Zn16", "electron_barrier_eV": 1.19, "hole_barrier_eV": 1.95, "interface_energy_J_per_m2": 1.37, "rough_electron_barrier_at_the_opposite_face_eV": 0.92, "k_mesh": [6, 6, 1], "largest_force_eV_per_angstrom": 0.062, "relaxation_settled": true, "thickest_mixed_layer_angstrom": 0.0, "contact_atoms": 34, "contact_atoms_over_3.6_angstrom_from_the_semiconductors": 20, "structure_from_the_learned_potential": {"lattice_angstrom": [[6.152, 0.0, 0.0], [3.076, 5.327, 0.0], [-0.773, -2.36, 33.95]], "species": ["Ni", "Ni", "Ni", "Ni", "Zn", "Zn", "Zn", "Zn", "Ni", "Ni", "Si", "Si", "Si", "Si", "C", "C", "C", "C", "Si", "Si", "Si", "Si", "C", "C", "C", "C", "Si", "Si", "Si", "Si", "C", "C", "C", "C", "Si", "Si", "Si", "Si", "C", "C", "C", "C", "Si", "Si", "Si", "Si", "C", "C", "C", "C", "Si", "Si", "Si", "Si", "C", "C", "C", "C", "Si", "Si", "Si", "Si", "C", "C", "C", "C", "Si", "Si", "Si", "Si", "C", "C", "C", "C", "Si", "Si", "Si", "Si", "Ni", "Ni", "Ni", "Ni", "Zn", "Zn", "Zn", "Zn", "Ni", "Ni", "Ni", "Ni", "Zn", "Zn", "Zn", "Zn", "Ni", "Ni", "Ni", "Ni", "Zn", "Zn", "Zn", "Zn"], "cartesian_positions_angstrom": [[6.156, 0.994, -14.548], [3.08, 0.994, -14.548], [6.155, 3.673, -14.483], [3.08, 3.673, -14.483], [4.618, 2.257, -13.124], [1.542, 2.257, -13.124], [4.618, 5.061, -13.064], [7.694, 5.061, -13.064], [3.079, 3.624, -11.827], [6.155, 3.624, -11.827], [-0.0, 0.014, -10.394], [3.076, 0.014, -10.395], [4.615, 2.643, -10.374], [1.539, 2.643, -10.374], [4.613, 0.886, -9.778], [1.538, 0.886, -9.778], [6.151, 3.552, -9.741], [3.075, 3.552, -9.741], [4.614, 0.889, -7.87], [1.537, 0.89, -7.87], [6.152, 3.557, -7.859], [3.076, 3.557, -7.859], [6.151, 1.778, -7.258], [3.076, 1.777, -7.26], [4.614, 4.443, -7.257], [7.689, 4.443, -7.255], [3.076, 1.777, -5.352], [4.614, 4.442, -5.35], [6.152, 1.776, -5.35], [7.69, 4.442, -5.349], [4.613, 0.89, -4.727], [6.151, 3.553, -4.727], [1.539, 0.889, -4.727], [3.076, 3.552, -4.727], [4.614, 0.888, -2.832], [6.152, 3.552, -2.832], [1.538, 0.888, -2.832], [3.076, 3.552, -2.832], [0.0, 0.0, -2.209], [7.69, 2.664, -2.209], [6.152, 5.327, -2.209], [4.614, 2.664, -2.209], [0.0, 0.0, -0.315], [7.69, 2.664, -0.315], [6.152, 5.327, -0.315], [4.614, 2.664, -0.315], [4.614, 0.888, 0.315], [6.152, 3.552, 0.315], [1.538, 0.888, 0.315], [3.076, 3.552, 0.315], [4.614, 0.888, 2.203], [6.152, 3.552, 2.203], [1.538, 0.888, 2.203], [3.076, 3.552, 2.203], [3.076, 1.776, 2.826], [4.614, 4.44, 2.826], [6.152, 1.776, 2.826], [7.69, 4.44, 2.826], [3.091, 1.776, 4.718], [4.598, 4.44, 4.718], [6.167, 1.776, 4.718], [7.674, 4.441, 4.718], [4.642, 0.887, 5.356], [6.123, 3.551, 5.355], [1.566, 0.887, 5.355], [3.047, 3.551, 5.355], [6.084, 3.549, 7.241], [1.604, 0.884, 7.242], [3.008, 3.548, 7.241], [4.68, 0.885, 7.242], [6.258, 5.313, 7.87], [7.582, 2.649, 7.87], [3.183, 5.312, 7.871], [4.506, 2.65, 7.871], [6.727, 5.297, 9.746], [7.113, 2.628, 9.745], [4.037, 2.633, 9.747], [3.652, 5.292, 9.748], [5.393, 1.312, 10.949], [8.438, 3.979, 10.95], [5.379, 3.973, 10.95], [2.319, 1.313, 10.95], [3.844, 5.304, 12.506], [3.843, 2.642, 12.508], [6.919, 5.306, 12.509], [6.92, 2.64, 12.51], [5.382, 1.307, 13.894], [5.381, 3.971, 13.893], [2.305, 3.971, 13.893], [2.306, 1.307, 13.894], [6.92, 5.304, 15.281], [3.844, 5.304, 15.281], [6.92, 2.637, 15.281], [3.844, 2.637, 15.281], [2.306, 1.304, 16.673], [5.382, 1.304, 16.673], [5.382, 3.97, 16.654], [2.306, 3.97, 16.654], [6.92, 5.308, 18.053], [3.845, 5.308, 18.053], [6.92, 2.63, 18.05], [3.844, 2.63, 18.05]]}, "structure_relaxed_in_r2scan": {"lattice_angstrom": [[6.152, 0.0, 0.0], [3.076, 5.327, 0.0], [-0.76, -2.374, 33.97]], "species": ["Ni", "Ni", "Ni", "Ni", "Zn", "Zn", "Zn", "Zn", "Ni", "Ni", "Si", "Si", "Si", "Si", "C", "C", "C", "C", "Si", "Si", "Si", "Si", "C", "C", "C", "C", "Si", "Si", "Si", "Si", "C", "C", "C", "C", "Si", "Si", "Si", "Si", "C", "C", "C", "C", "Si", "Si", "Si", "Si", "C", "C", "C", "C", "Si", "Si", "Si", "Si", "C", "C", "C", "C", "Si", "Si", "Si", "Si", "C", "C", "C", "C", "Si", "Si", "Si", "Si", "C", "C", "C", "C", "Si", "Si", "Si", "Si", "Ni", "Ni", "Ni", "Ni", "Zn", "Zn", "Zn", "Zn", "Ni", "Ni", "Ni", "Ni", "Zn", "Zn", "Zn", "Zn", "Ni", "Ni", "Ni", "Ni", "Zn", "Zn", "Zn", "Zn"], "cartesian_positions_angstrom": [[6.145, 0.999, -14.522], [3.069, 0.999, -14.522], [6.145, 3.679, -14.498], [3.07, 3.679, -14.498], [4.608, 2.285, -13.118], [1.533, 2.285, -13.118], [4.607, 5.055, -13.062], [7.683, 5.055, -13.062], [3.072, 3.637, -11.808], [6.148, 3.637, -11.808], [0.004, 0.016, -10.39], [3.08, 0.016, -10.39], [4.615, 2.636, -10.389], [1.539, 2.636, -10.389], [4.617, 0.886, -9.764], [1.542, 0.886, -9.764], [6.154, 3.548, -9.744], [3.078, 3.548, -9.744], [4.616, 0.89, -7.869], [1.54, 0.889, -7.87], [6.153, 3.554, -7.87], [3.077, 3.554, -7.87], [6.154, 1.778, -7.25], [3.078, 1.778, -7.25], [4.615, 4.44, -7.253], [7.691, 4.44, -7.253], [3.077, 1.775, -5.352], [4.615, 4.438, -5.353], [6.153, 1.775, -5.352], [7.69, 4.438, -5.353], [4.615, 0.887, -4.723], [6.153, 3.551, -4.723], [1.539, 0.887, -4.723], [3.077, 3.551, -4.723], [4.614, 0.888, -2.832], [6.152, 3.552, -2.832], [1.538, 0.888, -2.832], [3.076, 3.552, -2.832], [0.0, 0.0, -2.209], [7.69, 2.664, -2.209], [6.152, 5.327, -2.209], [4.614, 2.664, -2.209], [0.0, 0.0, -0.315], [7.69, 2.664, -0.315], [6.152, 5.327, -0.315], [4.614, 2.664, -0.315], [4.614, 0.888, 0.315], [6.152, 3.552, 0.315], [1.538, 0.888, 0.315], [3.076, 3.552, 0.315], [4.614, 0.888, 2.203], [6.152, 3.552, 2.203], [1.538, 0.888, 2.203], [3.076, 3.552, 2.203], [3.076, 1.776, 2.826], [4.614, 4.44, 2.826], [6.152, 1.776, 2.826], [7.69, 4.44, 2.826], [3.092, 1.778, 4.722], [4.597, 4.442, 4.722], [6.167, 1.778, 4.722], [7.673, 4.442, 4.722], [4.643, 0.89, 5.352], [6.121, 3.554, 5.352], [1.567, 0.89, 5.352], [3.046, 3.554, 5.352], [6.082, 3.552, 7.244], [1.605, 0.888, 7.243], [3.006, 3.552, 7.243], [4.682, 0.889, 7.244], [6.264, 5.315, 7.87], [7.575, 2.65, 7.87], [3.188, 5.314, 7.871], [4.499, 2.652, 7.871], [6.719, 5.29, 9.747], [7.12, 2.618, 9.747], [4.043, 2.63, 9.751], [3.646, 5.282, 9.751], [5.376, 1.29, 10.936], [8.449, 3.957, 10.939], [5.403, 3.947, 10.939], [2.304, 1.291, 10.938], [3.844, 5.286, 12.492], [3.847, 2.628, 12.494], [6.918, 5.289, 12.498], [6.924, 2.624, 12.498], [5.383, 1.294, 13.867], [5.383, 3.958, 13.867], [2.308, 3.959, 13.867], [2.308, 1.294, 13.867], [6.923, 5.299, 15.274], [3.848, 5.299, 15.274], [6.921, 2.62, 15.274], [3.845, 2.62, 15.274], [2.308, 1.296, 16.686], [5.384, 1.296, 16.686], [5.384, 3.961, 16.634], [2.308, 3.961, 16.634], [6.922, 5.283, 18.067], [3.846, 5.283, 18.067], [6.923, 2.638, 18.061], [3.847, 2.638, 18.061]]}}, {"contact_face": "(001)", "contact_strains_percent": [2.7, -5.5], "area_angstrom2": 49.2, "formula": "C48Ni35Si54Zn28", "electron_barrier_eV": 1.06, "hole_barrier_eV": 2.08, "interface_energy_J_per_m2": 1.28, "rough_electron_barrier_at_the_opposite_face_eV": 1.5, "k_mesh": [4, 4, 1], "largest_force_eV_per_angstrom": 0.114, "relaxation_settled": true, "thickest_mixed_layer_angstrom": 0.0, "contact_atoms": 63, "contact_atoms_over_3.6_angstrom_from_the_semiconductors": 39, "structure_from_the_learned_potential": {"lattice_angstrom": [[-3.076, 5.327, 0.0], [-6.152, -5.327, 0.0], [-3.558, -1.365, 36.58]], "species": ["Ni", "Ni", "Ni", "Ni", "Ni", "Ni", "Ni", "Zn", "Zn", "Zn", "Zn", "Zn", "Zn", "Zn", "Ni", "Ni", "Ni", "Ni", "Ni", "Ni", "Ni", "Si", "Si", "Si", "Si", "Si", "Si", "C", "C", "C", "C", "C", "C", "Si", "Si", "Si", "Si", "Si", "Si", "C", "C", "C", "C", "C", "C", "Si", "Si", "Si", "Si", "Si", "Si", "C", "C", "C", "C", "C", "C", "Si", "Si", "Si", "Si", "Si", "Si", "C", "C", "C", "C", "C", "C", "Si", "Si", "Si", "Si", "Si", "Si", "C", "C", "C", "C", "C", "C", "Si", "Si", "Si", "Si", "Si", "Si", "C", "C", "C", "C", "C", "C", "Si", "Si", "Si", "Si", "Si", "Si", "C", "C", "C", "C", "C", "C", "Si", "Si", "Si", "Si", "Si", "Si", "C", "C", "C", "C", "C", "C", "Si", "Si", "Si", "Si", "Si", "Si", "Ni", "Ni", "Ni", "Ni", "Ni", "Ni", "Ni", "Zn", "Zn", "Zn", "Zn", "Zn", "Zn", "Zn", "Ni", "Ni", "Ni", "Ni", "Ni", "Ni", "Ni", "Zn", "Zn", "Zn", "Zn", "Zn", "Zn", "Zn", "Ni", "Ni", "Ni", "Ni", "Ni", "Ni", "Ni", "Zn", "Zn", "Zn", "Zn", "Zn", "Zn", "Zn"], "cartesian_positions_angstrom": [[-4.653, 0.384, -15.546], [-5.986, -1.888, -15.541], [-1.196, 1.163, -15.54], [-3.333, 2.686, -15.528], [-2.539, -1.125, -15.513], [-8.19, -0.348, -15.48], [-6.919, 1.918, -15.472], [-5.085, 2.286, -13.933], [-3.856, 4.609, -13.906], [-7.704, -2.272, -13.886], [-6.354, 0.005, -13.877], [-2.941, 0.772, -13.838], [-5.669, -3.763, -13.822], [-4.308, -1.49, -13.803], [-8.201, -0.337, -12.374], [-6.896, 1.886, -12.364], [-3.309, 2.791, -12.29], [-2.484, -1.275, -12.241], [-4.651, 0.619, -12.033], [-1.304, 1.03, -12.023], [-6.088, -1.821, -12.002], [-6.219, 0.016, -10.446], [-1.578, 2.696, -10.431], [-4.633, 2.673, -10.419], [-3.057, 0.007, -10.403], [-4.594, -2.665, -10.38], [-9.21, -0.007, -10.376], [-4.635, 0.886, -9.807], [-6.168, -1.764, -9.795], [-1.538, 0.91, -9.779], [-3.079, -1.761, -9.743], [-3.096, 3.554, -9.736], [-7.704, 0.9, -9.716], [-4.62, 0.882, -7.896], [-6.155, -1.772, -7.89], [-1.533, 0.898, -7.879], [-3.069, -1.768, -7.857], [-3.08, 3.548, -7.855], [-7.687, 0.891, -7.842], [-4.619, -0.887, -7.264], [-3.082, 1.767, -7.262], [-6.154, -3.542, -7.254], [-6.143, 1.779, -7.251], [-7.688, -0.892, -7.249], [-1.535, -0.876, -7.249], [-6.153, -3.546, -5.354], [-4.616, -0.885, -5.358], [-7.688, -0.889, -5.351], [-6.148, 1.778, -5.352], [-1.537, -0.882, -5.352], [-3.078, 1.773, -5.357], [-7.69, 0.89, -4.726], [-3.076, -1.773, -4.726], [-6.15, -1.773, -4.721], [-4.614, 0.888, -4.722], [-3.077, 3.551, -4.725], [-1.538, 0.892, -4.722], [-7.69, 0.888, -2.832], [-3.076, -1.776, -2.832], [-6.152, -1.776, -2.832], [-4.614, 0.888, -2.832], [-3.076, 3.552, -2.832], [-1.538, 0.888, -2.832], [-6.152, 0.0, -2.209], [-4.614, 2.664, -2.209], [-4.614, -2.664, -2.209], [-3.076, 0.0, -2.209], [-1.538, 2.664, -2.209], [0.0, 0.0, -2.209], [-6.152, 0.0, -0.315], [-4.614, 2.664, -0.315], [-4.614, -2.664, -0.315], [-3.076, 0.0, -0.315], [-1.538, 2.664, -0.315], [0.0, 0.0, -0.315], [-7.69, 0.888, 0.315], [-3.076, -1.776, 0.315], [-6.152, -1.776, 0.315], [-4.614, 0.888, 0.315], [-3.076, 3.552, 0.315], [-1.538, 0.888, 0.315], [-7.69, 0.888, 2.203], [-3.076, -1.776, 2.203], [-6.152, -1.776, 2.203], [-4.614, 0.888, 2.203], [-3.076, 3.552, 2.203], [-1.538, 0.888, 2.203], [-6.152, -3.552, 2.826], [-4.614, -0.888, 2.826], [-7.69, -0.888, 2.826], [-6.152, 1.776, 2.826], [-1.538, -0.888, 2.826], [-3.076, 1.776, 2.826], [-6.149, -3.555, 4.704], [-4.615, -0.897, 4.71], [-7.699, -0.888, 4.727], [-6.145, 1.775, 4.711], [-1.533, -0.883, 4.715], [-3.08, 1.782, 4.731], [-7.683, 0.898, 5.35], [-3.065, -1.773, 5.338], [-6.159, -1.789, 5.337], [-4.618, 0.871, 5.356], [-3.09, 3.561, 5.41], [-1.532, 0.892, 5.344], [-6.168, -1.804, 7.206], [-3.05, -1.77, 7.21], [-1.525, 0.901, 7.217], [-7.666, 0.919, 7.229], [-4.62, 0.836, 7.236], [-3.103, 3.568, 7.333], [-4.585, -2.596, 7.844], [-6.189, -0.066, 7.848], [-3.038, 0.004, 7.856], [-1.563, 2.648, 7.875], [-4.66, 2.591, 7.901], [-6.123, -5.242, 7.907], [-6.431, -0.429, 9.711], [-4.374, -2.217, 9.713], [-4.974, 2.138, 9.747], [-2.927, 0.123, 9.749], [-1.685, 2.523, 9.76], [-5.832, -4.772, 9.76], [-6.917, 1.34, 10.952], [-4.724, -0.161, 11.024], [-6.057, -2.546, 11.042], [-8.182, -1.022, 11.103], [-2.598, -1.645, 11.126], [-3.358, 2.045, 11.157], [-1.278, 0.577, 11.192], [-3.848, 3.98, 12.802], [-5.204, 1.71, 12.823], [-5.571, -4.397, 12.825], [-6.461, -0.572, 12.838], [-4.321, -2.112, 12.844], [-1.626, 2.472, 12.887], [-3.022, 0.175, 12.894], [-1.201, 0.55, 14.446], [-2.538, -1.73, 14.454], [-8.24, -0.958, 14.459], [-3.43, 2.089, 14.457], [-6.926, 1.318, 14.491], [-6.034, -2.488, 14.493], [-4.755, -0.2, 14.501], [-5.616, -4.393, 16.124], [-6.5, -0.586, 16.143], [-4.282, -2.103, 16.131], [-3.856, 3.983, 16.109], [-1.66, 2.459, 16.113], [-5.172, 1.705, 16.133], [-2.962, 0.181, 16.108], [-8.263, -0.966, 17.771], [-6.044, -2.496, 17.765], [-6.938, 1.324, 17.777], [-3.41, 2.08, 17.761], [-1.216, 0.552, 17.77], [-4.717, -0.204, 17.761], [-2.531, -1.72, 17.776], [-5.62, -4.39, 19.444], [-6.485, -0.584, 19.387], [-4.293, -2.108, 19.439], [-3.856, 3.988, 19.431], [-1.654, 2.45, 19.397], [-5.162, 1.71, 19.405], [-2.972, 0.171, 19.422]]}, "structure_relaxed_in_r2scan": {"lattice_angstrom": [[-3.076, 5.327, 0.0], [-6.152, -5.327, 0.0], [-3.551, -1.359, 36.602]], "species": ["Ni", "Ni", "Ni", "Ni", "Ni", "Ni", "Ni", "Zn", "Zn", "Zn", "Zn", "Zn", "Zn", "Zn", "Ni", "Ni", "Ni", "Ni", "Ni", "Ni", "Ni", "Si", "Si", "Si", "Si", "Si", "Si", "C", "C", "C", "C", "C", "C", "Si", "Si", "Si", "Si", "Si", "Si", "C", "C", "C", "C", "C", "C", "Si", "Si", "Si", "Si", "Si", "Si", "C", "C", "C", "C", "C", "C", "Si", "Si", "Si", "Si", "Si", "Si", "C", "C", "C", "C", "C", "C", "Si", "Si", "Si", "Si", "Si", "Si", "C", "C", "C", "C", "C", "C", "Si", "Si", "Si", "Si", "Si", "Si", "C", "C", "C", "C", "C", "C", "Si", "Si", "Si", "Si", "Si", "Si", "C", "C", "C", "C", "C", "C", "Si", "Si", "Si", "Si", "Si", "Si", "C", "C", "C", "C", "C", "C", "Si", "Si", "Si", "Si", "Si", "Si", "Ni", "Ni", "Ni", "Ni", "Ni", "Ni", "Ni", "Zn", "Zn", "Zn", "Zn", "Zn", "Zn", "Zn", "Ni", "Ni", "Ni", "Ni", "Ni", "Ni", "Ni", "Zn", "Zn", "Zn", "Zn", "Zn", "Zn", "Zn", "Ni", "Ni", "Ni", "Ni", "Ni", "Ni", "Ni", "Zn", "Zn", "Zn", "Zn", "Zn", "Zn", "Zn"], "cartesian_positions_angstrom": [[-4.658, 0.388, -15.558], [-6.002, -1.886, -15.551], [-1.206, 1.168, -15.553], [-3.34, 2.68, -15.545], [-2.551, -1.119, -15.53], [-8.2, -0.354, -15.492], [-6.933, 1.922, -15.484], [-5.095, 2.294, -13.945], [-3.87, 4.612, -13.915], [-7.716, -2.278, -13.889], [-6.364, 0.006, -13.895], [-2.95, 0.772, -13.844], [-5.68, -3.764, -13.827], [-4.324, -1.492, -13.817], [-8.205, -0.349, -12.388], [-6.895, 1.882, -12.376], [-3.345, 2.785, -12.291], [-2.516, -1.245, -12.248], [-4.659, 0.581, -12.044], [-1.297, 1.054, -12.036], [-6.077, -1.827, -11.999], [-6.234, 0.026, -10.458], [-1.586, 2.7, -10.437], [-4.631, 2.684, -10.426], [-3.061, -0.008, -10.4], [-4.582, -2.681, -10.39], [-9.192, -0.006, -10.393], [-4.634, 0.893, -9.806], [-6.165, -1.765, -9.797], [-1.538, 0.902, -9.784], [-3.082, -1.771, -9.724], [-3.096, 3.564, -9.725], [-7.705, 0.9, -9.689], [-4.619, 0.881, -7.902], [-6.152, -1.775, -7.9], [-1.53, 0.895, -7.889], [-3.069, -1.772, -7.856], [-3.077, 3.548, -7.857], [-7.686, 0.888, -7.84], [-4.619, -0.889, -7.257], [-3.079, 1.765, -7.258], [-6.155, -3.544, -7.245], [-6.141, 1.774, -7.237], [-7.684, -0.896, -7.238], [-1.535, -0.879, -7.24], [-6.154, -3.548, -5.355], [-4.617, -0.887, -5.36], [-7.686, -0.893, -5.351], [-6.145, 1.775, -5.35], [-1.536, -0.884, -5.352], [-3.077, 1.77, -5.36], [-7.689, 0.888, -4.72], [-3.076, -1.774, -4.72], [-6.148, -1.775, -4.715], [-4.611, 0.886, -4.716], [-3.075, 3.549, -4.72], [-1.537, 0.89, -4.717], [-7.69, 0.888, -2.832], [-3.076, -1.776, -2.832], [-6.152, -1.776, -2.832], [-4.614, 0.888, -2.832], [-3.076, 3.552, -2.832], [-1.538, 0.888, -2.832], [-6.152, 0.0, -2.209], [-4.614, 2.664, -2.209], [-4.614, -2.664, -2.209], [-3.076, 0.0, -2.209], [-1.538, 2.664, -2.209], [0.0, 0.0, -2.209], [-6.152, 0.0, -0.315], [-4.614, 2.664, -0.315], [-4.614, -2.664, -0.315], [-3.076, 0.0, -0.315], [-1.538, 2.664, -0.315], [0.0, 0.0, -0.315], [-7.69, 0.888, 0.315], [-3.076, -1.776, 0.315], [-6.152, -1.776, 0.315], [-4.614, 0.888, 0.315], [-3.076, 3.552, 0.315], [-1.538, 0.888, 0.315], [-7.69, 0.888, 2.203], [-3.076, -1.776, 2.203], [-6.152, -1.776, 2.203], [-4.614, 0.888, 2.203], [-3.076, 3.552, 2.203], [-1.538, 0.888, 2.203], [-6.152, -3.552, 2.826], [-4.614, -0.888, 2.826], [-7.69, -0.888, 2.826], [-6.152, 1.776, 2.826], [-1.538, -0.888, 2.826], [-3.076, 1.776, 2.826], [-6.148, -3.556, 4.707], [-4.612, -0.899, 4.714], [-7.697, -0.889, 4.733], [-6.143, 1.774, 4.715], [-1.531, -0.886, 4.718], [-3.077, 1.78, 4.738], [-7.681, 0.9, 5.346], [-3.06, -1.774, 5.334], [-6.156, -1.792, 5.33], [-4.615, 0.869, 5.353], [-3.088, 3.561, 5.407], [-1.528, 0.889, 5.34], [-6.165, -1.803, 7.204], [-3.046, -1.771, 7.213], [-1.52, 0.9, 7.22], [-7.663, 0.917, 7.231], [-4.614, 0.834, 7.241], [-3.096, 3.561, 7.343], [-4.581, -2.593, 7.835], [-6.186, -0.07, 7.843], [-3.029, 0.005, 7.848], [-1.555, 2.643, 7.869], [-4.657, 2.587, 7.906], [-6.118, -5.245, 7.906], [-6.43, -0.43, 9.707], [-4.371, -2.226, 9.701], [-4.97, 2.141, 9.759], [-2.932, 0.111, 9.734], [-1.667, 2.521, 9.752], [-5.841, -4.788, 9.762], [-6.94, 1.334, 10.932], [-4.717, -0.134, 11.001], [-6.059, -2.508, 11.029], [-8.192, -1.03, 11.105], [-2.606, -1.64, 11.128], [-3.341, 2.06, 11.154], [-1.296, 0.592, 11.18], [-3.853, 3.986, 12.804], [-5.21, 1.716, 12.826], [-5.574, -4.393, 12.822], [-6.46, -0.561, 12.837], [-4.328, -2.108, 12.848], [-1.615, 2.478, 12.901], [-3.031, 0.184, 12.906], [-1.198, 0.557, 14.457], [-2.544, -1.725, 14.468], [-8.242, -0.953, 14.476], [-3.435, 2.098, 14.476], [-6.934, 1.322, 14.512], [-6.028, -2.475, 14.518], [-4.763, -0.196, 14.526], [-5.623, -4.388, 16.15], [-6.509, -0.581, 16.169], [-4.277, -2.097, 16.161], [-3.862, 3.989, 16.13], [-1.66, 2.461, 16.131], [-5.176, 1.709, 16.156], [-2.958, 0.188, 16.128], [-8.269, -0.964, 17.791], [-6.051, -2.488, 17.791], [-6.944, 1.328, 17.803], [-3.41, 2.085, 17.778], [-1.217, 0.559, 17.801], [-4.719, -0.196, 17.778], [-2.528, -1.712, 17.805], [-5.623, -4.386, 19.457], [-6.486, -0.578, 19.395], [-4.297, -2.101, 19.449], [-3.854, 3.994, 19.445], [-1.664, 2.453, 19.41], [-5.16, 1.717, 19.411], [-2.978, 0.173, 19.434]]}}], "notes_on_the_results": {"notes": ["the search could add or remove atoms at the chemical potentials given, as if from a reservoir, and the interface energy includes what that gained; had the two crystals been their only source, with pure elements left over, the same cells would give 1.87 J/m², or less if those elements reacted in turn"]}, "run_times": ["structure search with the learned potential PET-MAD, 5 runs (102 to 220 atoms): 552 to 1,268 s each on 16 vCPUs (AMD EPYC).", "r²SCAN relaxation in our DFT code, 4 runs (102 to 186 atoms): 103 to 282 s each on 16 vCPUs (AMD EPYC, Intel Xeon).", "r²SCAN single point in our DFT code (186 atoms): 1,621 s on 16 vCPUs (AMD EPYC).", "r²SCAN single point in our DFT code, 3 runs (102 to 165 atoms): 129 to 264 s each on 16 vCPUs (AMD EPYC, Intel Xeon)."]}